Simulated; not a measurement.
{"formula": "BaGd2NiO5", "space_group": "Immm", "property": "electric field gradients and quadrupole couplings", "method": {"name": "r²SCAN+U (U = 2.4 eV on Ni)", "program": "our DFT code", "known_error": "In our tests on 74 crystals, none a known magnet or with a U, 83 quadrupole couplings lay typically 10% from the measured ones, but small ones can be far off, and in four salts with nearly degenerate d orbitals Fe's Mössbauer splittings were mostly 1.6 to 3 times too large."}, "notes": ["The gradients are for atoms at rest. Vzz is the tensor's principal value of largest size. A coupling is the size of eQVzz/h, for the isotope's tabulated quadrupole moment Q (Stone, IAEA, INDC(NDS)-0833, 2021). A site's number counts its element's sites in the structure's order.", "Spin–orbit coupling is left out, which can move the gradients at and beside Gd. In our tests it moved some heavy elements' by next to nothing, and Bi's in Bi₂Se₃ by over half.", "The gradient at Ni is less sure than the known error says. In our repeats of gradients over 0.3 × 10²¹ V/m² that passed our other checks, our DFT code's and VASP's sizes differed by over a quarter at 17 of 48 sites of Ni and 12 of 44 of Ir, against 4% of all others.", "The gradient at Gd is less sure than the known error says: in our tests on three metals, Gd's was 0.4 to 1.6 times the measured one.", "The gradients are those of the magnetic state, whose order, uneven filling of the orbitals or slight distortion can give a site a gradient or an asymmetry that the structure's symmetry forbids. Where it makes a site's atoms differ, the largest is given. An NQR line leaves out the hyperfine field of that order, which would split it.", "The remaining notes are on the crystal's structure and ground state.", "In our tests on oxides, the gap in r²SCAN with a U missed measured ones by 0.5 eV on average, and was about as often too wide as too narrow.", "r²SCAN+U can choose the wrong magnetic order, or give one to a crystal that really has none."], "caution": "Some of these results are doubtful; see the notes after them.", "structure": {"cell": {"a": 3.799, "b": 5.823, "c": 11.474}, "sites": [["Ba", "2a", 0, 0, 0], ["Gd", "4j", 0.5, 0, 0.2969], ["Ni", "2c", 0.5, 0.5, 0], ["O", "2d", 0.5, 0, 0.5], ["O", "8l", 0, 0.2408, 0.3527]], "relaxed_in": "r²SCAN+U (U = 2.4 eV on Ni)", "starting_structure": "a measured one from the Crystallography Open Database"}, "values": {"sites": {"Ba": {"Vzz_1e21_V_per_m2": -10.3, "asymmetry": 0.9, "isotope": "137Ba", "quadrupole_coupling_size_MHz": 58.7, "highest_NQR_line_MHz": 33.0}, "Gd": {"Vzz_1e21_V_per_m2": -13.8, "asymmetry": 0.48, "isotope": "155Gd", "quadrupole_coupling_size_MHz": 425, "highest_NQR_line_MHz": 220}, "Ni": {"Vzz_1e21_V_per_m2": -12.4, "asymmetry": 0.05, "isotope": "61Ni", "quadrupole_coupling_size_MHz": 48.7, "highest_NQR_line_MHz": 24.3}, "O1": {"Vzz_1e21_V_per_m2": 5.94, "asymmetry": 0.01, "Vzz_axis": "along a (towards a neighbouring Ni)", "isotope": "17O", "quadrupole_coupling_size_MHz": 3.68, "highest_NQR_line_MHz": 1.1}, "O2": {"Vzz_1e21_V_per_m2": -1.43, "asymmetry": 0.8, "Vzz_axis": "at 67° to its shortest bond (to Ni)", "isotope": "17O", "quadrupole_coupling_size_MHz": 0.884, "highest_NQR_line_MHz": 0.242}}}, "ground_state": {"method": "r²SCAN+U", "program": "our DFT code", "energy_above_hull_meV_per_atom": 0, "magnetic_order": "antiferromagnetic"}, "notes_on_the_results": {"notes": ["By Löwdin's projections, O1's p orbital along the axis of Vzz holds 1.65 electrons, and the two across it 1.73 each on average; O2's p orbital along the axis of Vzz holds 1.69 electrons, and the two across it 1.66 each on average. These counts move charge from anions to cations, so they compare only between sites with like neighbours, and to about 0.03 electron. In our tests an imbalance of under 0.2 electron followed the gradient poorly.", "Where the asymmetry is near 1, Vzz's sign and axis say little."]}, "run_times": {"this_property": ["Our DFT code, r²SCAN+U single point with electric field gradients (18 atoms, 200 k-points, spin-polarised): 25 s on 16 vCPUs (AMD EPYC).", "Our DFT code, r²SCAN+U single point (18 atoms, 200 k-points, spin-polarised): 28 s on 16 vCPUs (AMD EPYC).", "Together these used 14 vCPU-minutes."]}}